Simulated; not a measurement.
{"formula": "C7H6O4N3S2Cl", "space_group": "P1", "property": "effective masses", "method": {"name": "r²SCAN+rVV10 without spin–orbit coupling or phonons, as the bare bands' conductivity masses, averaged over each edge's carriers at 300 K", "program": "The DFT code and BoltzTraP2 26.3.1"}, "notes": ["A carrier's mass is the harmonic mean over directions.", "The distance to the next band is the least at one k-point, among the states within 0.1 eV of the edge.", "Values are capped at 50 mₑ. A heavier mass is only rough, and the interpolation's noise can make it far too light.", "Coordinates of k are in the reciprocal axes of the conventional cell.", "The remaining notes are on the crystal's structure and ground state.", "In a crystal of molecules, the gap in r²SCAN+rVV10 was typically 35 to 45% narrower than by G₀W₀ in our tests."], "structure": {"cell": {"a": 4.83, "b": 6.29, "c": 8.825, "alpha": 74.73, "beta": 84.07, "gamma": 80.82}, "sites": [["C", "1a", 0, 0, 0], ["C", "1a", 0.0694, 0.141, 0.8571], ["C", "1a", 0.1489, 0.7853, 0.0483], ["C", "1a", 0.289, 0.0697, 0.7587], ["C", "1a", 0.3702, 0.7164, 0.9514], ["C", "1a", 0.4387, 0.8566, 0.807], ["C", "1a", 0.5861, 0.1653, 0.5221], ["H", "1a", 0.0386, 0.8126, 0.3957], ["H", "1a", 0.26, 0.3701, 0.5893], ["H", "1a", 0.3742, 0.6904, 0.3608], ["H", "1a", 0.4848, 0.5506, 0.9882], ["H", "1a", 0.6304, 0.3015, 0.4222], ["H", "1a", 0.9589, 0.3083, 0.8228], ["O", "1a", 0.2361, 0.3855, 0.2257], ["O", "1a", 0.5713, 0.6163, 0.6038], ["O", "1a", 0.7652, 0.6024, 0.249], ["O", "1a", 0.9442, 0.6606, 0.7551], ["N", "1a", 0.1648, 0.6782, 0.3699], ["N", "1a", 0.3603, 0.211, 0.6164], ["N", "1a", 0.7545, 0.9785, 0.5402], ["S", "1a", 0.066, 0.5938, 0.2279], ["S", "1a", 0.6905, 0.7585, 0.6763], ["Cl", "1a", 0.7279, 0.1025, 0.1149]], "relaxed_in": "r²SCAN+rVV10", "starting_structure": "a measured one from the Crystallography Open Database"}, "values": {"electron_mass_mₑ": 6.3, "electron_masses_by_direction_mₑ": {"along [01−1]": 3.3, "along a": 6.2, "at 21° from [011]": "over 50"}, "electron_density_of_states_mass_mₑ": 7.9, "effective_density_of_conduction_states_at_300_K_per_cm3": 5.6e+20, "conduction_bottom_at": "zone-boundary point k = (0.5, 0, 0.5)", "distance_to_the_next_conduction_band_eV": 0.22, "hole_mass_mₑ": 9.7, "hole_masses_by_direction_mₑ": {"at 3° from b": 3.7, "at 8° from the normal to the ab plane": 30, "at 4° from the normal to the bc plane": "over 50"}, "hole_density_of_states_mass_mₑ": 13, "effective_density_of_valence_states_at_300_K_per_cm3": 1.1e+21, "valence_top_at": "zone-boundary point k = (0, 0.5, 0)", "distance_to_the_next_valence_band_eV": 0.29}, "ground_state": {"method": "r²SCAN+rVV10", "program": "dft", "energy_above_hull_meV_per_atom": 282, "magnetic_order": "none"}, "notes_on_the_results": {"notes": ["Electrons, whose edge lies at the zone-boundary point k = (0.5, 0, 0.5): 3.27 mₑ along [01−1], 6.22 along a and 100 at 21° from [011], with a harmonic mean of 6.30. Their density-of-states mass, with all bands and valleys, is 7.93 mₑ. At the edge's own wavevector, the next band lies 0.55 eV higher. Among the states within 0.1 eV of the edge, that vertical distance falls to about 0.22 eV.", "Holes, whose edge lies at the zone-boundary point k = (0, 0.5, 0): 3.74 mₑ at 3° from b, 30.4 at 8° from the normal to the ab plane and 96 at 4° from the normal to the bc plane, with a harmonic mean of 9.66. Their density-of-states mass, with all bands and valleys, is 12.7 mₑ. At the edge's own wavevector, the next band lies 0.64 eV lower. Among the states within 0.1 eV of the edge, that vertical distance falls to about 0.29 eV."], "on_the_method": {"known_error": "We have no test on crystals of molecules or on bands as narrow as its electrons' and holes', whose masses depend strongly on the functional, and whose real carriers often hop as small polarons."}}, "run_times": {"this_property": ["r²SCAN+rVV10 single point with band energies, 5 runs (23 atoms, 48 k-points): from 7 s (bands at 1 k-point) to 24 s (bands at 320 k-points) on 16 vCPUs (AMD EPYC), summing to 87 s.", "BoltzTraP2, band interpolation and Boltzmann transport (23 atoms, 4 bands, 389 irreducible k-points): 5 s on 4 vCPUs (AMD EPYC).", "Together these used 24 vCPU-minutes."]}}